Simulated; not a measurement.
{"formula": "C16H16", "space_group": "P-4n2", "property": "spin–orbit splittings at the band edges", "method": {"name": "r²SCAN with spin–orbit coupling", "program": "dft", "known_error": "In our tests on 11 semiconductors with no atom heavier than tellurium, r²SCAN's split-off energies were typically 5% under the measured ones (in Carrier and Wei, arXiv:cond-mat/0403409), while its gaps are usually too narrow, and its spin splittings have had only one test against measurement (Sakano et al., arXiv:1205.3005)."}, "notes": ["The bands, and so the gap, were made self-consistent with spin–orbit coupling, with no atom moved.", "Coordinates of k are in the reciprocal axes of the conventional cell.", "The remaining notes are on the crystal's structure and ground state.", "In a crystal of molecules, the gap in r²SCAN+rVV10 was typically 35 to 45% narrower than by G₀W₀ in our tests."], "caution": "The crystal's structure or ground state is in some doubt; see the notes after the results.", "values": {"r²SCAN_gap_without_the_coupling_eV": 3.49, "r²SCAN_gap_with_the_coupling_eV": 3.49, "valence_top_at": "near k = (0.33, 0, 0)", "conduction_bottom_at": "A", "valence_spin_splitting_meV": 0, "conduction_spin_splitting_meV": 0, "conduction_spin_splitting_coefficient_α_eV_Å": "under 0.05"}, "structure": {"cell": {"a": 7.583, "c": 9.091}, "sites": [["C", "8i", 0.03, 0.2422, 0.1799], ["C", "8i", 0.0366, 0.247, 0.3326], ["C", "8i", 0.0606, 0.414, 0.9444], ["C", "8i", 0.124, 0.3643, 0.0954], ["H", "8i", 0.0167, 0.6941, 0.8982], ["H", "8i", 0.0602, 0.3292, 0.63], ["H", "8i", 0.053, 0.8352, 0.3958], ["H", "8i", 0.0647, 0.8437, 0.1261]], "relaxed_in": "r²SCAN+rVV10", "starting_structure": "a measured one from the Crystallography Open Database"}, "ground_state": {"method": "r²SCAN+rVV10", "program": "dft", "energy_above_hull_meV_per_atom": 155, "magnetic_order": "none"}, "notes_on_the_results": {"notes": ["Without the coupling, neither edge is a threefold level that lies clear of the other bands, so no split-off energy is given.", "Spins at the valence edge: the band's two branches lie within 1 meV of each other. The edge lies 0.138 Å⁻¹ from X, where time reversal makes them meet, and 1.4 meV higher than the band there. That is more than the splitting, so the edge has been moved by something else, and no linear coefficient describes it.", "Spins at the conduction edge: the band's two branches lie within 1 meV of each other. Near A they have no splitting that is linear in k, or one with a coefficient under 0.05 eV Å.", "The remaining notes are on the crystal's structure and ground state.", "Another structure of this formula, one from the Materials Project in space group P-3m1, whose strongest bonds, judged by their lengths, form layers, lies 116 meV per atom below the crystal."]}, "run_times": {"this_property": ["r²SCAN single point (64 atoms, 3×3×3 k-mesh): 23 s on 4 vCPUs (Intel Xeon).", "r²SCAN single point (64 atoms, 72 k-points): 18 s on 16 vCPUs (Intel Xeon).", "r²SCAN single point with band energies, 3 runs (64 atoms, 3×3×3 k-mesh): from 11 s (bands at 6 k-points) to 21 s (bands at 30 k-points) on 16 vCPUs (Intel Xeon), summing to 44 s.", "r²SCAN+SOC single point with band energies (64 atoms, 3×3×3 k-mesh, with a search for the band edges over many further k-points): 2.3 min on 16 vCPUs (Intel Xeon).", "Together these used 55 vCPU-minutes."]}}